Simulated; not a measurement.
{"formula": "Ag4Au7Ge", "space_group": "P-1", "property": "Mössbauer parameters", "of": {"nucleus": "197Au"}, "method": {"name": "r²SCAN", "program": "dft", "known_error": "Those of linear gold(I) were 11 to 38% too small, and those of square-planar gold(III) up to 1.9 mm/s off, most of all where the measured one is near zero."}, "notes": ["Spin–orbit coupling is left out, which can move the gradients at and beside Au. In our tests it moved some heavy elements' by next to nothing, and Bi's in Bi₂Se₃ by over half."], "caution": "Some of these results are doubtful; see the notes after them.", "structure": {"cell": {"a": 5.18, "b": 5.692, "c": 8.18, "alpha": 110.88, "beta": 103.94, "gamma": 92}, "sites": [["Ag", "2i", 0.086, 0.9011, 0.3275], ["Ag", "2i", 0.0987, 0.4101, 0.3385], ["Au", "1a", 0, 0, 0], ["Au", "2i", 0.2484, 0.5627, 0.9888], ["Au", "2i", 0.4024, 0.337, 0.658], ["Au", "2i", 0.4019, 0.8362, 0.6527], ["Ge", "1d", 0.5, 0, 0]], "relaxed_in": "r²SCAN", "starting_structure": "a calculated one from the Alexandria database"}, "values": {"sites": {"Au1": {"isomer_shift_mm_per_s": null, "quadrupole_splitting_mm_per_s": -1.23, "Vzz_1e21_V_per_m2": -11.6, "asymmetry": 0.19, "Vzz_axis": "towards a neighbouring Au"}, "Au2": {"isomer_shift_mm_per_s": null, "quadrupole_splitting_mm_per_s": -1.78, "Vzz_1e21_V_per_m2": -16.1, "asymmetry": 0.49, "Vzz_axis": "towards a neighbouring Au"}, "Au3": {"isomer_shift_mm_per_s": null, "quadrupole_splitting_mm_per_s": 0.63, "Vzz_1e21_V_per_m2": 5.54, "asymmetry": 0.71, "Vzz_axis": "at 87° to its shortest bond (to Au)"}, "Au4": {"isomer_shift_mm_per_s": null, "quadrupole_splitting_mm_per_s": 0.69, "Vzz_1e21_V_per_m2": 6.35, "asymmetry": 0.36, "Vzz_axis": "at 67° to its shortest bond (to Ge)"}}}, "ground_state": {"method": "r²SCAN", "program": "dft", "energy_above_hull_meV_per_atom": 68, "magnetic_order": "none"}, "notes_on_the_results": {"notes": ["The parameters are for atoms at rest. Velocities are for the γ ray of 77.3 keV. The splitting has the sign of eQVzz, for the ground level's tabulated quadrupole moment Q of +547 mb (Stone, IAEA, INDC(NDS)-0833, 2021). A site's number counts its element's sites in the structure's order.", "At Au1 the isomer shift comes out as +2.31 mm/s.", "At Au1, a coarser mesh of k-points changes the quadrupole splitting by 0.08 mm/s.", "At Au2 the isomer shift comes out as +1.34 mm/s.", "At Au3 the isomer shift comes out as +0.61 mm/s.", "At Au4 the isomer shift comes out as +1.42 mm/s.", "By Löwdin's projections in the DFT code, Au1's d orbitals hold 9.70 electrons, and dxy + dx²−y² − (dxz + dyz)/2 − dz² is +0.02, with z along the axis of Vzz; Au2's d orbitals hold 9.74 electrons, and dxy + dx²−y² − (dxz + dyz)/2 − dz² is +0.01, with z along the axis of Vzz; Au4's d orbitals hold 9.73 electrons, and dxy + dx²−y² − (dxz + dyz)/2 − dz² is −0.04, with z along the axis of Vzz. These counts move charge from anions to cations, so they compare only between sites with like neighbours, and to about 0.03 electron. A positive imbalance makes Vzz more positive, but uneven p orbitals, which aren't counted, often outweigh it.", "The isomer shift is against a source in Pt, from the density at the nucleus by a straight line that is fitted to the measured shifts of 12 sites. It misses those by nearly a fifth of their range, so the shift isn't given as a value."]}, "run_times": {"this_property": ["r²SCAN single point with electric field gradients (12 atoms, 960 k-points): 1.9 min on 16 vCPUs (Intel Xeon).", "r²SCAN single point with electric field gradients on a coarser k-mesh as a check (12 atoms, 480 k-points): 56 s on 16 vCPUs (Intel Xeon).", "r²SCAN single point (12 atoms, 480 k-points): 24 s on 16 vCPUs (AMD EPYC).", "Together these used 51 vCPU-minutes."]}}